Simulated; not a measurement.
{"material": "amorphous Tb₂Zr₂O₇ on GaN", "family": "amorphous insulators on GaN and silicon carbide", "design": {"channel": "GaN", "host": "Zr", "guest": "Tb", "share": 0.5, "nitrogen": 0}, "what": "one periodic stack of partly crystallised Tb₂Zr₂O₇ and GaN(0001), with two interfaces", "formula": "Ga120Tb18Zr18H18N120O72", "method": "Quenched from the melt with the learned potential PET-MAD, and partly relaxed in r²SCAN (our DFT code) with the channel's inner planes held. The barriers use this stack's line-up, HSE06 edges for the channel, and dielectric-dependent PBE0 edges for the vibrating glass. The channel is two mirrored halves, whose backs are capped with hydrogen and face each other across a gap.", "check_against_measurements": {"summary": "Barriers for holes were compared with 18 photoemission values from three groups, mostly of simple oxides on GaN. A change of insulator within one group's values was 0.63 eV off, against 1.03 eV for predicting no change, but among the metal oxides alone it was hardly better than predicting no change. Barriers for electrons failed the same check (1.6 eV off, no better than no change), and oxynitrides, the interface's own dipole and the other properties are unchecked.", "properties": {"barrier for holes": {"bar": "missed, with an error in a change of 0.63 eV, where 0.5 was allowed and predicting no change gives 1.03", "least_change_taken_as_resolved": "0.65 eV"}}, "failed": {"barrier for electrons": "an error in a change of 1.63 eV, against a bar of 0.50 and 1.60 for predicting no change"}}, "known_limit": "Against 12 measured cases on GaN and SiC, ten of this method's conduction edges were within about 0.8 eV, as often high as low. MgO's was about 3 eV too low, and that of an oxide of Al and Ti 1.5 eV too high. So a change in the barrier for electrons between insulators was no better than predicting none. Where our DFT code holds a lanthanide's 4f shell in the core, it uses pslibrary's PAW files with an added f projector. That projector was set by agreement with VASP, so a repeat in VASP isn't wholly independent.", "caveats": ["The learned potential treated Tb as Y. DFT has Tb with its 4f shell in the core, so the edges leave out any 4f levels.", "By our own rule, a cell is partly crystallised if its cations' strongest Bragg peak is over half a perfect crystal's. Glassy ones have 0.15 to 0.4 of it, and some lie between.", "The hybrid's gaps of these glasses can miss those of real films by about 2 eV either way. Silica's is 9.9 eV against a measured 8.9 (Afanas'ev and Stesmans, 2000), and MgO's barriers on GaN are 2.3 eV for holes and 0.1 for electrons, against a measured 1.2 and 2.8 (Supardan and colleagues, 2019)."], "against_photoemission": "This very pair wasn't compared. In the check's ZrO₂ on GaN, the insulator's conduction edge over the channel's valence edge is 0.32 eV below one group's measured value, and the barrier for holes is 0.75 eV above one group's measured value. This design may miss by another amount.", "quench_ps": 13.8, "partly_crystallised": true, "strongest_bragg_peak_of_the_cations": 0.735, "barriers_ev": {"electrons": 1.218, "holes": 1.358}, "r2scan_gap_at_one_k_point_ev": 2.409, "largest_force_left_ev_angstrom": 0.129, "structure_from_learned_potential": {"lattice_angstrom": [[9.567, 5.524, 0.0], [-9.567, 5.524, 0.0], [0.0, 0.0, 45.008]], "sites_fractional": [["Ga", 0.9918, 0.4943, 0.6228], ["Ga", 0.1557, 0.8248, 0.625], ["Ga", 0.9921, 0.9968, 0.6257], ["Ga", 0.1613, 0.3247, 0.6218], ["Ga", 0.3267, 0.6604, 0.6215], ["Ga", 0.3207, 0.1539, 0.6245], ["Ga", 0.4925, 0.4939, 0.6239], ["Ga", 0.6609, 0.8319, 0.624], ["Ga", 0.4953, 0.9998, 0.6241], ["Ga", 0.6603, 0.3336, 0.6223], ["Ga", 0.8277, 0.6634, 0.6241], ["Ga", 0.8245, 0.1665, 0.6248], ["N", 0.1594, 0.6623, 0.6091], ["N", 0.3249, 0.9907, 0.61], ["N", 0.1582, 0.1577, 0.6088], ["N", 0.3281, 0.4948, 0.6085], ["N", 0.4938, 0.8313, 0.6099], ["N", 0.4882, 0.3251, 0.6097], ["N", 0.66, 0.663, 0.6098], ["N", 0.828, 0.0001, 0.6103], ["N", 0.66, 0.1649, 0.6089], ["N", 0.8287, 0.4986, 0.6087], ["N", 0.9937, 0.8313, 0.6101], ["N", 0.9939, 0.3281, 0.6094], ["Ga", 0.1655, 0.6667, 0.5657], ["Ga", 0.3322, 0.9987, 0.5663], ["Ga", 0.1655, 0.1648, 0.5658], ["Ga", 0.3332, 0.4993, 0.5654], ["Ga", 0.4998, 0.8337, 0.566], ["Ga", 0.498, 0.332, 0.5661], ["Ga", 0.666, 0.6662, 0.5663], ["Ga", 0.8334, 0.0005, 0.5666], ["Ga", 0.6661, 0.1663, 0.5658], ["Ga", 0.8329, 0.5002, 0.5656], ["Ga", 0.9995, 0.8336, 0.5665], ["Ga", 0.9989, 0.3324, 0.5659], ["N", 0.0, 0.5, 0.5515], ["N", 0.1667, 0.8333, 0.5515], ["N", 0.0, 0.0, 0.5515], ["N", 0.1667, 0.3333, 0.5515], ["N", 0.3333, 0.6667, 0.5515], ["N", 0.3333, 0.1667, 0.5515], ["N", 0.5, 0.5, 0.5515], ["N", 0.6667, 0.8333, 0.5515], ["N", 0.5, 0.0, 0.5515], ["N", 0.6667, 0.3333, 0.5515], ["N", 0.8333, 0.6667, 0.5515], ["N", 0.8333, 0.1667, 0.5515], ["Ga", 0.0, 0.5, 0.508], ["Ga", 0.1667, 0.8333, 0.508], ["Ga", 0.0, 0.0, 0.508], ["Ga", 0.1667, 0.3333, 0.508], ["Ga", 0.3333, 0.6667, 0.508], ["Ga", 0.3333, 0.1667, 0.508], ["Ga", 0.5, 0.5, 0.508], ["Ga", 0.6667, 0.8333, 0.508], ["Ga", 0.5, 0.0, 0.508], ["Ga", 0.6667, 0.3333, 0.508], ["Ga", 0.8333, 0.6667, 0.508], ["Ga", 0.8333, 0.1667, 0.508], ["N", 0.1667, 0.6667, 0.4938], ["N", 0.3333, 1.0, 0.4938], ["N", 0.1667, 0.1667, 0.4938], ["N", 0.3333, 0.5, 0.4938], ["N", 0.5, 0.8333, 0.4938], ["N", 0.5, 0.3333, 0.4938], ["N", 0.6667, 0.6667, 0.4938], ["N", 0.8333, 1.0, 0.4938], ["N", 0.6667, 0.1667, 0.4938], ["N", 0.8333, 0.5, 0.4938], ["N", 0.0, 0.8333, 0.4938], ["N", 1.0, 0.3333, 0.4938], ["Ga", 0.1667, 0.6667, 0.4503], ["Ga", 0.3333, 1.0, 0.4503], ["Ga", 0.1667, 0.1667, 0.4503], ["Ga", 0.3333, 0.5, 0.4503], ["Ga", 0.5, 0.8333, 0.4503], ["Ga", 0.5, 0.3333, 0.4503], ["Ga", 0.6667, 0.6667, 0.4503], ["Ga", 0.8333, 1.0, 0.4503], ["Ga", 0.6667, 0.1667, 0.4503], ["Ga", 0.8333, 0.5, 0.4503], ["Ga", 0.0, 0.8333, 0.4503], ["Ga", 1.0, 0.3333, 0.4503], ["N", 0.0, 0.5, 0.4361], ["N", 0.1667, 0.8333, 0.4361], ["N", 0.0, 0.0, 0.4361], ["N", 0.1667, 0.3333, 0.4361], ["N", 0.3333, 0.6667, 0.4361], ["N", 0.3333, 0.1667, 0.4361], ["N", 0.5, 0.5, 0.4361], ["N", 0.6667, 0.8333, 0.4361], ["N", 0.5, 0.0, 0.4361], ["N", 0.6667, 0.3333, 0.4361], ["N", 0.8333, 0.6667, 0.4361], ["N", 0.8333, 0.1667, 0.4361], ["Ga", 0.0, 0.5, 0.3926], ["Ga", 0.1667, 0.8333, 0.3926], ["Ga", 0.0, 0.0, 0.3926], ["Ga", 0.1667, 0.3333, 0.3926], ["Ga", 0.3333, 0.6667, 0.3926], ["Ga", 0.3333, 0.1667, 0.3926], ["Ga", 0.5, 0.5, 0.3926], ["Ga", 0.6667, 0.8333, 0.3926], ["Ga", 0.5, 0.0, 0.3926], ["Ga", 0.6667, 0.3333, 0.3926], ["Ga", 0.8333, 0.6667, 0.3926], ["Ga", 0.8333, 0.1667, 0.3926], ["N", 0.1667, 0.6667, 0.3784], ["N", 0.3333, 1.0, 0.3784], ["N", 0.1667, 0.1667, 0.3784], ["N", 0.3333, 0.5, 0.3784], ["N", 0.5, 0.8333, 0.3784], ["N", 0.5, 0.3333, 0.3784], ["N", 0.6667, 0.6667, 0.3784], ["N", 0.8333, 1.0, 0.3784], ["N", 0.6667, 0.1667, 0.3784], ["N", 0.8333, 0.5, 0.3784], ["N", 0.0, 0.8333, 0.3784], ["N", 1.0, 0.3333, 0.3784], ["H", 0.3333, 1.0, 0.3557], ["H", 0.1667, 0.1667, 0.3557], ["H", 0.3333, 0.5, 0.3557], ["H", 0.5, 0.8333, 0.3557], ["H", 0.6667, 0.6667, 0.3557], ["H", 0.6667, 0.1667, 0.3557], ["H", 0.8333, 0.5, 0.3557], ["H", 0.0, 0.8333, 0.3557], ["H", 1.0, 0.3333, 0.3557], ["Ga", 0.0046, 0.5027, 0.9991], ["Ga", 0.1734, 0.8378, 0.9976], ["Ga", 0.012, 0.0118, 0.0013], ["Ga", 0.1707, 0.3401, 0.0022], ["Ga", 0.3404, 0.6706, 0.9987], ["Ga", 0.3445, 0.1684, 0.0003], ["Ga", 0.4982, 0.4941, 0.9991], ["Ga", 0.6728, 0.8326, 0.0005], ["Ga", 0.5109, 0.0051, 0.9987], ["Ga", 0.6759, 0.3427, 0.9999], ["Ga", 0.8423, 0.6758, 0.9988], ["Ga", 0.8426, 0.1746, 0.0008], ["N", 0.1726, 0.6711, 0.0123], ["N", 0.3403, 0.9989, 0.0133], ["N", 0.1794, 0.1757, 0.015], ["N", 0.3391, 0.5068, 0.0146], ["N", 0.5067, 0.8375, 0.0136], ["N", 0.5071, 0.3358, 0.0148], ["N", 0.6695, 0.6634, 0.0133], ["N", 0.8393, 0.0034, 0.014], ["N", 0.6727, 0.1721, 0.0135], ["N", 0.842, 0.5093, 0.0139], ["N", 0.0095, 0.8408, 0.0136], ["N", 0.0044, 0.3394, 0.0158], ["Ga", 0.1675, 0.6673, 0.0567], ["Ga", 0.334, 0.9993, 0.0571], ["Ga", 0.1688, 0.168, 0.058], ["Ga", 0.3347, 0.5016, 0.0577], ["Ga", 0.5005, 0.8339, 0.0572], ["Ga", 0.501, 0.3339, 0.0577], ["Ga", 0.667, 0.6655, 0.0571], ["Ga", 0.834, 0.0004, 0.0576], ["Ga", 0.667, 0.1673, 0.0573], ["Ga", 0.8347, 0.5014, 0.0572], ["Ga", 0.0015, 0.8338, 0.0573], ["Ga", 0.0003, 0.3344, 0.0583], ["N", 0.0, 0.5, 0.0719], ["N", 0.1667, 0.8333, 0.0719], ["N", 0.0, 0.0, 0.0719], ["N", 0.1667, 0.3333, 0.0719], ["N", 0.3333, 0.6667, 0.0719], ["N", 0.3333, 0.1667, 0.0719], ["N", 0.5, 0.5, 0.0719], ["N", 0.6667, 0.8333, 0.0719], ["N", 0.5, 0.0, 0.0719], ["N", 0.6667, 0.3333, 0.0719], ["N", 0.8333, 0.6667, 0.0719], ["N", 0.8333, 0.1667, 0.0719], ["Ga", 0.0, 0.5, 0.1154], ["Ga", 0.1667, 0.8333, 0.1154], ["Ga", 0.0, 0.0, 0.1154], ["Ga", 0.1667, 0.3333, 0.1154], ["Ga", 0.3333, 0.6667, 0.1154], ["Ga", 0.3333, 0.1667, 0.1154], ["Ga", 0.5, 0.5, 0.1154], ["Ga", 0.6667, 0.8333, 0.1154], ["Ga", 0.5, 0.0, 0.1154], ["Ga", 0.6667, 0.3333, 0.1154], ["Ga", 0.8333, 0.6667, 0.1154], ["Ga", 0.8333, 0.1667, 0.1154], ["N", 0.1667, 0.6667, 0.1296], ["N", 0.3333, 1.0, 0.1296], ["N", 0.1667, 0.1667, 0.1296], ["N", 0.3333, 0.5, 0.1296], ["N", 0.5, 0.8333, 0.1296], ["N", 0.5, 0.3333, 0.1296], ["N", 0.6667, 0.6667, 0.1296], ["N", 0.8333, 1.0, 0.1296], ["N", 0.6667, 0.1667, 0.1296], ["N", 0.8333, 0.5, 0.1296], ["N", 0.0, 0.8333, 0.1296], ["N", 1.0, 0.3333, 0.1296], ["Ga", 0.1667, 0.6667, 0.1731], ["Ga", 0.3333, 1.0, 0.1731], ["Ga", 0.1667, 0.1667, 0.1731], ["Ga", 0.3333, 0.5, 0.1731], ["Ga", 0.5, 0.8333, 0.1731], ["Ga", 0.5, 0.3333, 0.1731], ["Ga", 0.6667, 0.6667, 0.1731], ["Ga", 0.8333, 1.0, 0.1731], ["Ga", 0.6667, 0.1667, 0.1731], ["Ga", 0.8333, 0.5, 0.1731], ["Ga", 0.0, 0.8333, 0.1731], ["Ga", 1.0, 0.3333, 0.1731], ["N", 0.0, 0.5, 0.1873], ["N", 0.1667, 0.8333, 0.1873], ["N", 0.0, 0.0, 0.1873], ["N", 0.1667, 0.3333, 0.1873], ["N", 0.3333, 0.6667, 0.1873], ["N", 0.3333, 0.1667, 0.1873], ["N", 0.5, 0.5, 0.1873], ["N", 0.6667, 0.8333, 0.1873], ["N", 0.5, 0.0, 0.1873], ["N", 0.6667, 0.3333, 0.1873], ["N", 0.8333, 0.6667, 0.1873], ["N", 0.8333, 0.1667, 0.1873], ["Ga", 0.0, 0.5, 0.2308], ["Ga", 0.1667, 0.8333, 0.2308], ["Ga", 0.0, 0.0, 0.2308], ["Ga", 0.1667, 0.3333, 0.2308], ["Ga", 0.3333, 0.6667, 0.2308], ["Ga", 0.3333, 0.1667, 0.2308], ["Ga", 0.5, 0.5, 0.2308], ["Ga", 0.6667, 0.8333, 0.2308], ["Ga", 0.5, 0.0, 0.2308], ["Ga", 0.6667, 0.3333, 0.2308], ["Ga", 0.8333, 0.6667, 0.2308], ["Ga", 0.8333, 0.1667, 0.2308], ["N", 0.1667, 0.6667, 0.245], ["N", 0.3333, 1.0, 0.245], ["N", 0.1667, 0.1667, 0.245], ["N", 0.3333, 0.5, 0.245], ["N", 0.5, 0.8333, 0.245], ["N", 0.5, 0.3333, 0.245], ["N", 0.6667, 0.6667, 0.245], ["N", 0.8333, 1.0, 0.245], ["N", 0.6667, 0.1667, 0.245], ["N", 0.8333, 0.5, 0.245], ["N", 0.0, 0.8333, 0.245], ["N", 1.0, 0.3333, 0.245], ["H", 0.3333, 1.0, 0.2677], ["H", 0.1667, 0.1667, 0.2677], ["H", 0.3333, 0.5, 0.2677], ["H", 0.5, 0.8333, 0.2677], ["H", 0.6667, 0.6667, 0.2677], ["H", 0.6667, 0.1667, 0.2677], ["H", 0.8333, 0.5, 0.2677], ["H", 0.0, 0.8333, 0.2677], ["H", 1.0, 0.3333, 0.2677], ["O", 0.2268, 0.0942, 0.7847], ["O", 0.9918, 0.5584, 0.8389], ["Zr", 0.6425, 0.1919, 0.6888], ["O", 0.8671, 0.1913, 0.9025], ["Zr", 0.3104, 0.0802, 0.8728], ["O", 0.4217, 0.6844, 0.7819], ["O", 0.6915, 0.3658, 0.9593], ["O", 0.4949, 0.013, 0.666], ["O", 0.7402, 0.1011, 0.7821], ["O", 0.7912, 0.3583, 0.7206], ["O", 0.8789, 0.7097, 0.9575], ["Zr", 0.8475, 0.2442, 0.7504], ["O", 0.1253, 0.5868, 0.717], ["O", 0.9286, 0.2, 0.8425], ["Zr", 0.3492, 0.2772, 0.8104], ["Zr", 0.8322, 0.5435, 0.8104], ["O", 0.6611, 0.8346, 0.6649], ["Zr", 0.5129, 0.66, 0.8177], ["O", 0.195, 0.1323, 0.7246], ["Tb", 0.0238, 0.1319, 0.876], ["O", 0.457, 0.2064, 0.8417], ["O", 0.7053, 0.3626, 0.896], ["Tb", 0.2477, 0.5437, 0.7537], ["O", 0.9266, 0.9373, 0.8457], ["O", 0.95, 0.7408, 0.7905], ["O", 0.9676, 0.8197, 0.7228], ["Tb", 0.9316, 0.5959, 0.6974], ["O", 0.9497, 0.1563, 0.728], ["O", 0.548, 0.8406, 0.9074], ["Tb", 0.2686, 0.2606, 0.9359], ["O", 0.2726, 0.3558, 0.7802], ["Tb", 0.7976, 0.0036, 0.8186], ["Zr", 0.4825, 0.8589, 0.8661], ["Tb", 0.3379, 0.3044, 0.6912], ["O", 0.1892, 0.8824, 0.8525], ["O", 0.4256, 0.2722, 0.8978], ["Tb", 0.3597, 0.0807, 0.7505], ["O", 0.8605, 0.1872, 0.9601], ["Zr", 0.0194, 0.8903, 0.9331], ["O", 0.508, 0.2564, 0.7192], ["Zr", 0.0162, 0.3443, 0.9322], ["O", 0.3045, 0.6409, 0.6628], ["Zr", 0.1569, 0.4752, 0.684], ["O", 0.6043, 0.0289, 0.842], ["O", 0.0519, 0.0385, 0.961], ["Tb", 0.5422, 0.2049, 0.9303], ["O", 0.6669, 0.0655, 0.7232], ["O", 0.2797, 0.1196, 0.6649], ["O", 0.3602, 0.6931, 0.9567], ["Zr", 0.6548, 0.4018, 0.7491], ["Tb", 0.3412, 0.8233, 0.691], ["Tb", 0.7865, 0.7635, 0.8746], ["O", 0.1696, 0.3196, 0.6628], ["O", 0.9654, 0.7261, 0.8978], ["Tb", 0.7416, 0.0042, 0.9321], ["O", 0.1877, 0.8476, 0.9538], ["O", 0.4556, 0.4633, 0.9588], ["O", 0.4998, 0.2725, 0.781], ["Zr", 0.5636, 0.8795, 0.7571], ["O", 0.1566, 0.3449, 0.9618], ["O", 0.5275, 0.008, 0.9556], ["Tb", 0.8137, 0.0096, 0.6938], ["O", 0.377, 0.6948, 0.8407], ["O", 0.6386, 0.8093, 0.8495], ["O", 0.9925, 0.4837, 0.6641], ["Zr", 0.1024, 0.1842, 0.7587], ["O", 0.6744, 0.8177, 0.9598], ["Tb", 0.8636, 0.3304, 0.8651], ["O", 0.2647, 0.929, 0.717], ["O", 0.6912, 0.5633, 0.7796], ["O", 0.3718, 0.166, 0.9599], ["Zr", 0.1192, 0.9563, 0.6937], ["Tb", 0.8508, 0.5276, 0.9303], ["O", 0.8218, 0.6561, 0.6649], ["O", 0.1484, 0.315, 0.9047], ["O", 0.0418, 0.3474, 0.7662], ["Tb", 0.5988, 0.1652, 0.8073], ["O", 0.7945, 0.1652, 0.6661], ["Tb", 0.0752, 0.9384, 0.8147], ["O", 0.7826, 0.3738, 0.7785], ["O", 0.4278, 0.0119, 0.8978], ["O", 0.202, 0.1529, 0.8434], ["O", 0.1362, 0.8065, 0.667], ["O", 0.264, 0.4304, 0.7169], ["Zr", 0.0943, 0.6827, 0.873], ["O", 0.1624, 0.0494, 0.9045], ["O", 0.7364, 0.581, 0.7247], ["O", 0.2766, 0.7406, 0.8938], ["Zr", 0.3531, 0.8446, 0.933], ["O", 0.7171, 0.358, 0.8362], ["O", 0.4663, 0.9843, 0.7739], ["Zr", 0.8143, 0.761, 0.7579], ["O", 0.4234, 0.7606, 0.7276], ["O", 0.9598, 0.0126, 0.7819], ["Tb", 0.654, 0.6624, 0.6884], ["O", 0.0007, 0.4899, 0.8991], ["O", 0.4868, 0.4882, 0.6654], ["Tb", 0.5243, 0.6467, 0.9329], ["O", 0.8773, 0.9295, 0.9098], ["O", 0.9799, 0.989, 0.6674], ["O", 0.7121, 0.8275, 0.729], ["O", 0.4663, 0.4634, 0.833], ["O", 0.6816, 0.8104, 0.7883], ["O", 0.7464, 0.5986, 0.8433], ["Zr", 0.591, 0.4101, 0.8667], ["O", 0.6175, 0.5738, 0.8969], ["O", 0.9972, 0.493, 0.958], ["O", 0.6589, 0.3376, 0.6628]]}, "structure_after_r2scan": {"lattice_angstrom": [[9.567, 5.524, 0.0], [-9.567, 5.524, 0.0], [0.0, 0.0, 45.008]], "sites_fractional": [["Ga", 0.9921, 0.4948, 0.6229], ["Ga", 0.1556, 0.8253, 0.6248], ["Ga", 0.9924, 0.9971, 0.6254], ["Ga", 0.1612, 0.3254, 0.6219], ["Ga", 0.3262, 0.6603, 0.6214], ["Ga", 0.3206, 0.1545, 0.6244], ["Ga", 0.4923, 0.4944, 0.6237], ["Ga", 0.6606, 0.8319, 0.6239], ["Ga", 0.4955, 0.0008, 0.6241], ["Ga", 0.6604, 0.3341, 0.6224], ["Ga", 0.8279, 0.6639, 0.624], ["Ga", 0.8248, 0.1669, 0.6246], ["N", 0.1594, 0.6627, 0.609], ["N", 0.325, 0.9914, 0.61], ["N", 0.1585, 0.1588, 0.6088], ["N", 0.3279, 0.4952, 0.6084], ["N", 0.4935, 0.8318, 0.6099], ["N", 0.4883, 0.3255, 0.6097], ["N", 0.6601, 0.6634, 0.6097], ["N", 0.8279, 0.0004, 0.6103], ["N", 0.6602, 0.1656, 0.6089], ["N", 0.8289, 0.499, 0.6087], ["N", 0.9939, 0.8318, 0.6099], ["N", 0.994, 0.3287, 0.6094], ["Ga", 0.1654, 0.6667, 0.5658], ["Ga", 0.3322, 0.9988, 0.5663], ["Ga", 0.1656, 0.1651, 0.5658], ["Ga", 0.3331, 0.4993, 0.5654], ["Ga", 0.4997, 0.8338, 0.5661], ["Ga", 0.4979, 0.332, 0.5661], ["Ga", 0.6661, 0.6663, 0.5662], ["Ga", 0.8334, 0.0006, 0.5665], ["Ga", 0.6661, 0.1664, 0.5658], ["Ga", 0.833, 0.5003, 0.5656], ["Ga", 0.9994, 0.8336, 0.5664], ["Ga", 0.9989, 0.3325, 0.5659], ["N", 0.0, 0.5, 0.5515], ["N", 0.1667, 0.8333, 0.5515], ["N", 0.0, 0.0, 0.5515], ["N", 0.1667, 0.3333, 0.5515], ["N", 0.3333, 0.6667, 0.5515], ["N", 0.3333, 0.1667, 0.5515], ["N", 0.5, 0.5, 0.5515], ["N", 0.6667, 0.8333, 0.5515], ["N", 0.5, 0.0, 0.5515], ["N", 0.6667, 0.3333, 0.5515], ["N", 0.8333, 0.6667, 0.5515], ["N", 0.8333, 0.1667, 0.5515], ["Ga", 0.0, 0.5, 0.508], ["Ga", 0.1667, 0.8333, 0.508], ["Ga", 0.0, 0.0, 0.508], ["Ga", 0.1667, 0.3333, 0.508], ["Ga", 0.3333, 0.6667, 0.508], ["Ga", 0.3333, 0.1667, 0.508], ["Ga", 0.5, 0.5, 0.508], ["Ga", 0.6667, 0.8333, 0.508], ["Ga", 0.5, 0.0, 0.508], ["Ga", 0.6667, 0.3333, 0.508], ["Ga", 0.8333, 0.6667, 0.508], ["Ga", 0.8333, 0.1667, 0.508], ["N", 0.1667, 0.6667, 0.4938], ["N", 0.3333, 1.0, 0.4938], ["N", 0.1667, 0.1667, 0.4938], ["N", 0.3333, 0.5, 0.4938], ["N", 0.5, 0.8333, 0.4938], ["N", 0.5, 0.3333, 0.4938], ["N", 0.6667, 0.6667, 0.4938], ["N", 0.8333, 1.0, 0.4938], ["N", 0.6667, 0.1667, 0.4938], ["N", 0.8333, 0.5, 0.4938], ["N", 0.0, 0.8333, 0.4938], ["N", 1.0, 0.3333, 0.4938], ["Ga", 0.1667, 0.6667, 0.4503], ["Ga", 0.3333, 1.0, 0.4503], ["Ga", 0.1667, 0.1667, 0.4503], ["Ga", 0.3333, 0.5, 0.4503], ["Ga", 0.5, 0.8333, 0.4503], ["Ga", 0.5, 0.3333, 0.4503], ["Ga", 0.6667, 0.6667, 0.4503], ["Ga", 0.8333, 1.0, 0.4503], ["Ga", 0.6667, 0.1667, 0.4503], ["Ga", 0.8333, 0.5, 0.4503], ["Ga", 0.0, 0.8333, 0.4503], ["Ga", 1.0, 0.3333, 0.4503], ["N", 0.0, 0.5, 0.4361], ["N", 0.1667, 0.8333, 0.4361], ["N", 0.0, 0.0, 0.4361], ["N", 0.1667, 0.3333, 0.4361], ["N", 0.3333, 0.6667, 0.4361], ["N", 0.3333, 0.1667, 0.4361], ["N", 0.5, 0.5, 0.4361], ["N", 0.6667, 0.8333, 0.4361], ["N", 0.5, 0.0, 0.4361], ["N", 0.6667, 0.3333, 0.4361], ["N", 0.8333, 0.6667, 0.4361], ["N", 0.8333, 0.1667, 0.4361], ["Ga", 0.0, 0.5, 0.3926], ["Ga", 0.1667, 0.8333, 0.3926], ["Ga", 0.0, 0.0, 0.3926], ["Ga", 0.1667, 0.3333, 0.3926], ["Ga", 0.3333, 0.6667, 0.3926], ["Ga", 0.3333, 0.1667, 0.3926], ["Ga", 0.5, 0.5, 0.3926], ["Ga", 0.6667, 0.8333, 0.3926], ["Ga", 0.5, 0.0, 0.3926], ["Ga", 0.6667, 0.3333, 0.3926], ["Ga", 0.8333, 0.6667, 0.3926], ["Ga", 0.8333, 0.1667, 0.3926], ["N", 0.1667, 0.6667, 0.3784], ["N", 0.3333, 1.0, 0.3784], ["N", 0.1667, 0.1667, 0.3784], ["N", 0.3333, 0.5, 0.3784], ["N", 0.5, 0.8333, 0.3784], ["N", 0.5, 0.3333, 0.3784], ["N", 0.6667, 0.6667, 0.3784], ["N", 0.8333, 1.0, 0.3784], ["N", 0.6667, 0.1667, 0.3784], ["N", 0.8333, 0.5, 0.3784], ["N", 0.0, 0.8333, 0.3784], ["N", 1.0, 0.3333, 0.3784], ["H", 0.3333, 1.0, 0.3557], ["H", 0.1667, 0.1667, 0.3557], ["H", 0.3333, 0.5, 0.3557], ["H", 0.5, 0.8333, 0.3557], ["H", 0.6667, 0.6667, 0.3557], ["H", 0.6667, 0.1667, 0.3557], ["H", 0.8333, 0.5, 0.3557], ["H", 0.0, 0.8333, 0.3557], ["H", 1.0, 0.3333, 0.3557], ["Ga", 0.0049, 0.5027, 0.9991], ["Ga", 0.1741, 0.8379, 0.9975], ["Ga", 0.013, 0.012, 0.001], ["Ga", 0.171, 0.3406, 0.0021], ["Ga", 0.3406, 0.671, 0.9988], ["Ga", 0.3455, 0.1683, 0.0003], ["Ga", 0.4982, 0.4938, 0.9994], ["Ga", 0.6729, 0.8323, 0.0006], ["Ga", 0.511, 0.0053, 0.9987], ["Ga", 0.6762, 0.3432, 0.9998], ["Ga", 0.8431, 0.6763, 0.9987], ["Ga", 0.8428, 0.1749, 0.0008], ["N", 0.1729, 0.6713, 0.0124], ["N", 0.3408, 0.9988, 0.0135], ["N", 0.1803, 0.1762, 0.0148], ["N", 0.3394, 0.5072, 0.0146], ["N", 0.5075, 0.8378, 0.0137], ["N", 0.5076, 0.3357, 0.015], ["N", 0.6701, 0.6633, 0.0133], ["N", 0.8402, 0.0036, 0.0138], ["N", 0.6732, 0.1725, 0.0135], ["N", 0.8427, 0.5099, 0.0139], ["N", 0.0104, 0.8415, 0.0136], ["N", 0.0048, 0.3396, 0.0158], ["Ga", 0.1675, 0.6674, 0.0567], ["Ga", 0.334, 0.9992, 0.0571], ["Ga", 0.169, 0.1682, 0.0579], ["Ga", 0.3345, 0.5016, 0.0577], ["Ga", 0.5006, 0.834, 0.0572], ["Ga", 0.501, 0.3339, 0.0578], ["Ga", 0.667, 0.6653, 0.0571], ["Ga", 0.8341, 0.0005, 0.0575], ["Ga", 0.6669, 0.1673, 0.0572], ["Ga", 0.8347, 0.5016, 0.0572], ["Ga", 0.0016, 0.834, 0.0572], ["Ga", 0.0004, 0.3345, 0.0583], ["N", 0.0, 0.5, 0.0719], ["N", 0.1667, 0.8333, 0.0719], ["N", 0.0, 0.0, 0.0719], ["N", 0.1667, 0.3333, 0.0719], ["N", 0.3333, 0.6667, 0.0719], ["N", 0.3333, 0.1667, 0.0719], ["N", 0.5, 0.5, 0.0719], ["N", 0.6667, 0.8333, 0.0719], ["N", 0.5, 0.0, 0.0719], ["N", 0.6667, 0.3333, 0.0719], ["N", 0.8333, 0.6667, 0.0719], ["N", 0.8333, 0.1667, 0.0719], ["Ga", 0.0, 0.5, 0.1154], ["Ga", 0.1667, 0.8333, 0.1154], ["Ga", 0.0, 0.0, 0.1154], ["Ga", 0.1667, 0.3333, 0.1154], ["Ga", 0.3333, 0.6667, 0.1154], ["Ga", 0.3333, 0.1667, 0.1154], ["Ga", 0.5, 0.5, 0.1154], ["Ga", 0.6667, 0.8333, 0.1154], ["Ga", 0.5, 0.0, 0.1154], ["Ga", 0.6667, 0.3333, 0.1154], ["Ga", 0.8333, 0.6667, 0.1154], ["Ga", 0.8333, 0.1667, 0.1154], ["N", 0.1667, 0.6667, 0.1296], ["N", 0.3333, 1.0, 0.1296], ["N", 0.1667, 0.1667, 0.1296], ["N", 0.3333, 0.5, 0.1296], ["N", 0.5, 0.8333, 0.1296], ["N", 0.5, 0.3333, 0.1296], ["N", 0.6667, 0.6667, 0.1296], ["N", 0.8333, 1.0, 0.1296], ["N", 0.6667, 0.1667, 0.1296], ["N", 0.8333, 0.5, 0.1296], ["N", 0.0, 0.8333, 0.1296], ["N", 1.0, 0.3333, 0.1296], ["Ga", 0.1667, 0.6667, 0.1731], ["Ga", 0.3333, 1.0, 0.1731], ["Ga", 0.1667, 0.1667, 0.1731], ["Ga", 0.3333, 0.5, 0.1731], ["Ga", 0.5, 0.8333, 0.1731], ["Ga", 0.5, 0.3333, 0.1731], ["Ga", 0.6667, 0.6667, 0.1731], ["Ga", 0.8333, 1.0, 0.1731], ["Ga", 0.6667, 0.1667, 0.1731], ["Ga", 0.8333, 0.5, 0.1731], ["Ga", 0.0, 0.8333, 0.1731], ["Ga", 1.0, 0.3333, 0.1731], ["N", 0.0, 0.5, 0.1873], ["N", 0.1667, 0.8333, 0.1873], ["N", 0.0, 0.0, 0.1873], ["N", 0.1667, 0.3333, 0.1873], ["N", 0.3333, 0.6667, 0.1873], ["N", 0.3333, 0.1667, 0.1873], ["N", 0.5, 0.5, 0.1873], ["N", 0.6667, 0.8333, 0.1873], ["N", 0.5, 0.0, 0.1873], ["N", 0.6667, 0.3333, 0.1873], ["N", 0.8333, 0.6667, 0.1873], ["N", 0.8333, 0.1667, 0.1873], ["Ga", 0.0, 0.5, 0.2308], ["Ga", 0.1667, 0.8333, 0.2308], ["Ga", 0.0, 0.0, 0.2308], ["Ga", 0.1667, 0.3333, 0.2308], ["Ga", 0.3333, 0.6667, 0.2308], ["Ga", 0.3333, 0.1667, 0.2308], ["Ga", 0.5, 0.5, 0.2308], ["Ga", 0.6667, 0.8333, 0.2308], ["Ga", 0.5, 0.0, 0.2308], ["Ga", 0.6667, 0.3333, 0.2308], ["Ga", 0.8333, 0.6667, 0.2308], ["Ga", 0.8333, 0.1667, 0.2308], ["N", 0.1667, 0.6667, 0.245], ["N", 0.3333, 1.0, 0.245], ["N", 0.1667, 0.1667, 0.245], ["N", 0.3333, 0.5, 0.245], ["N", 0.5, 0.8333, 0.245], ["N", 0.5, 0.3333, 0.245], ["N", 0.6667, 0.6667, 0.245], ["N", 0.8333, 1.0, 0.245], ["N", 0.6667, 0.1667, 0.245], ["N", 0.8333, 0.5, 0.245], ["N", 0.0, 0.8333, 0.245], ["N", 1.0, 0.3333, 0.245], ["H", 0.3333, 1.0, 0.2677], ["H", 0.1667, 0.1667, 0.2677], ["H", 0.3333, 0.5, 0.2677], ["H", 0.5, 0.8333, 0.2677], ["H", 0.6667, 0.6667, 0.2677], ["H", 0.6667, 0.1667, 0.2677], ["H", 0.8333, 0.5, 0.2677], ["H", 0.0, 0.8333, 0.2677], ["H", 1.0, 0.3333, 0.2677], ["O", 0.2266, 0.0963, 0.7848], ["O", 0.9932, 0.5592, 0.8385], ["Zr", 0.6447, 0.1939, 0.6886], ["O", 0.8689, 0.1926, 0.9025], ["Zr", 0.3119, 0.0802, 0.8726], ["O", 0.421, 0.6876, 0.7822], ["O", 0.6918, 0.3665, 0.9594], ["O", 0.4965, 0.016, 0.6659], ["O", 0.7397, 0.0986, 0.7817], ["O", 0.7933, 0.3598, 0.7204], ["O", 0.8812, 0.7112, 0.9575], ["Zr", 0.8464, 0.2423, 0.7503], ["O", 0.1253, 0.5876, 0.7172], ["O", 0.9315, 0.2002, 0.8421], ["Zr", 0.3495, 0.2782, 0.8104], ["Zr", 0.8312, 0.5425, 0.8103], ["O", 0.6597, 0.8343, 0.6646], ["Zr", 0.5101, 0.6598, 0.818], ["O", 0.1939, 0.1319, 0.7245], ["Tb", 0.0259, 0.1319, 0.8761], ["O", 0.4574, 0.2061, 0.8413], ["O", 0.7067, 0.362, 0.8957], ["Tb", 0.2443, 0.5429, 0.7543], ["O", 0.927, 0.936, 0.8455], ["O", 0.9518, 0.7388, 0.79], ["O", 0.9659, 0.8223, 0.7224], ["Tb", 0.9316, 0.5964, 0.6975], ["O", 0.9514, 0.1576, 0.728], ["O", 0.5472, 0.8411, 0.9078], ["Tb", 0.2696, 0.2597, 0.9361], ["O", 0.273, 0.3578, 0.7805], ["Tb", 0.796, 0.0012, 0.8189], ["Zr", 0.4825, 0.8607, 0.8664], ["Tb", 0.3391, 0.3056, 0.6914], ["O", 0.1928, 0.8821, 0.8523], ["O", 0.4271, 0.2709, 0.8975], ["Tb", 0.3591, 0.0819, 0.7502], ["O", 0.8612, 0.188, 0.9602], ["Zr", 0.0221, 0.8903, 0.9329], ["O", 0.5097, 0.2575, 0.7191], ["Zr", 0.0175, 0.3452, 0.9322], ["O", 0.3026, 0.6394, 0.6627], ["Zr", 0.1558, 0.4751, 0.6843], ["O", 0.6067, 0.0297, 0.842], ["O", 0.054, 0.0391, 0.9608], ["Tb", 0.5444, 0.2041, 0.9301], ["O", 0.6685, 0.0682, 0.7228], ["O", 0.2792, 0.1199, 0.6648], ["O", 0.3603, 0.6928, 0.957], ["Zr", 0.6563, 0.4028, 0.7491], ["Tb", 0.3435, 0.8242, 0.6909], ["Tb", 0.7865, 0.7628, 0.8749], ["O", 0.169, 0.3207, 0.6629], ["O", 0.9691, 0.7284, 0.8976], ["Tb", 0.7435, 0.0041, 0.9321], ["O", 0.1898, 0.848, 0.9541], ["O", 0.4549, 0.461, 0.9592], ["O", 0.5002, 0.2759, 0.7808], ["Zr", 0.564, 0.8765, 0.7572], ["O", 0.1573, 0.3457, 0.9618], ["O", 0.5282, 0.0075, 0.9558], ["Tb", 0.8145, 0.0094, 0.6937], ["O", 0.3755, 0.6973, 0.8407], ["O", 0.6368, 0.808, 0.8497], ["O", 0.9929, 0.4842, 0.664], ["Zr", 0.1015, 0.1837, 0.7589], ["O", 0.6745, 0.8152, 0.96], ["Tb", 0.8666, 0.3322, 0.8647], ["O", 0.2621, 0.9273, 0.7169], ["O", 0.6927, 0.5628, 0.7798], ["O", 0.3734, 0.164, 0.9601], ["Zr", 0.1187, 0.9561, 0.6934], ["Tb", 0.8512, 0.5278, 0.93], ["O", 0.8211, 0.6579, 0.6648], ["O", 0.1506, 0.318, 0.9046], ["O", 0.0397, 0.3444, 0.7665], ["Tb", 0.5989, 0.1648, 0.8068], ["O", 0.7956, 0.1662, 0.6659], ["Tb", 0.0766, 0.936, 0.8147], ["O", 0.7824, 0.372, 0.7784], ["O", 0.4285, 0.0098, 0.8971], ["O", 0.2029, 0.1523, 0.8436], ["O", 0.1358, 0.8068, 0.6667], ["O", 0.2637, 0.4308, 0.7172], ["Zr", 0.0969, 0.6823, 0.873], ["O", 0.1651, 0.0486, 0.9045], ["O", 0.7379, 0.5826, 0.725], ["O", 0.2773, 0.7395, 0.8943], ["Zr", 0.3546, 0.8438, 0.9332], ["O", 0.7172, 0.3584, 0.836], ["O", 0.4671, 0.9856, 0.7733], ["Zr", 0.816, 0.7634, 0.7583], ["O", 0.4251, 0.7593, 0.7274], ["O", 0.9578, 0.008, 0.7815], ["Tb", 0.6523, 0.6617, 0.6886], ["O", 0.0034, 0.4917, 0.8991], ["O", 0.4859, 0.4892, 0.6649], ["Tb", 0.524, 0.6445, 0.9329], ["O", 0.8806, 0.9318, 0.9098], ["O", 0.9802, 0.9893, 0.6669], ["O", 0.7112, 0.8288, 0.7295], ["O", 0.4657, 0.4634, 0.8335], ["O", 0.6796, 0.8062, 0.7886], ["O", 0.7477, 0.598, 0.8434], ["Zr", 0.5914, 0.4091, 0.8665], ["O", 0.6186, 0.5707, 0.8973], ["O", 0.9971, 0.4926, 0.9581], ["O", 0.6597, 0.3394, 0.6627]]}, "definitions": "The barrier for holes is the channel's valence edge less the insulator's, and that for electrons is the insulator's conduction edge less the channel's. By our own rule, the glass's valence edge passes over one filled level for every 20 anions, which in oxides usually puts it 0.2 to 0.7 eV under the highest, and with nitrogen can put it further. Its conduction edge passes over up to as many empty levels that are spread over fewer than ten atoms.", "run_times": ["r²SCAN and HSE06 on the channel's crystal in our DFT code (4 atoms): 11 s on 16 vCPUs (Intel Xeon).", "melt, quench and vibrations of the glass with PET-MAD, 6 runs (99 atoms): 1,735 to 2,112 s each on 4 vCPUs (AMD EPYC).", "r²SCAN relaxation of the glass in our DFT code, 6 runs (99 atoms): 148 to 785 s each on 16 vCPUs (AMD EPYC).", "levels of the glass in our DFT code, once with HSE06 and twice with dielectric-dependent PBE0, 6 runs (99 atoms): 229 to 512 s each on 16 vCPUs (AMD EPYC, Intel Xeon).", "melt and quench of the insulator on the channel with PET-MAD, 10 runs (276 atoms): 884 to 5,832 s each on 16 vCPUs (AMD EPYC, Intel Xeon).", "r²SCAN relaxation of the stack in our DFT code, 10 runs (366 atoms): 311 to 855 s each on 16 vCPUs (AMD EPYC, Intel Xeon)."]}